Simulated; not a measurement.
{"formula": "Ag2MgF4", "space_group": "Cmmm", "property": "band gap", "method": {"name": "HSE06, without phonons or spin–orbit coupling, but for the values that name the coupling", "program": "dft", "known_error": "In our tests on 80 compounds of Cu or Ag, HSE06 missed the measured gap by 0.35 eV on average, and was usually too narrow."}, "notes": ["Coordinates of k are in the reciprocal axes of the conventional cell."], "caution": "The crystal's structure or ground state is in some doubt; see the notes after the results.", "structure": {"cell": {"a": 7.576, "b": 9.608, "c": 3.04}, "sites": [["Ag", "4e", 0.25, 0.25, 0], ["Mg", "2c", 0.5, 0, 0.5], ["F", "4g", 0.3277, 0, 0], ["F", "4j", 0, 0.2948, 0.5]], "relaxed_in": "r²SCAN", "starting_structure": "a calculated one, made by putting other elements into a structure from the Materials Project or the Crystallography Open Database and relaxing it with the learned potential PET-OMat"}, "values": {"band_gap_eV": 2.92, "gap_type": "indirect", "valence_top_at": "zone-boundary point k = (0, 0, 0.5)", "conduction_bottom_at": "Γ", "least_direct_gap_eV": 3.25, "least_direct_gap_at": "Γ", "band_gap_with_spin_orbit_eV": 2.85}, "ground_state": {"method": "r²SCAN", "program": "dft", "energy_above_hull_meV_per_atom": 67, "band_gap_eV": 1.53, "magnetic_order": "none"}, "notes_on_the_results": {"notes": ["The gap with spin–orbit coupling is HSE06's, less the 0.07 eV that the coupling takes from the gap in r²SCAN on this structure.", "The remaining notes are on the crystal's structure and ground state.", "Another structure of this formula, one from Alexandria in space group I4/mmm, lies 30 meV per atom below the crystal."]}, "run_times": {"this_property": ["HSE06 single point with band energies (7 atoms, 96 k-points, bands at 1 k-point): 15 s on 16 vCPUs (AMD EPYC).", "r²SCAN+SOC single point with band energies (7 atoms, 72 k-points, with a search for the band edges over many further k-points): 8 s on 16 vCPUs (AMD EPYC).", "Together these used 6.1 vCPU-minutes.", "Of these, the runs added for a study of the band edges with spin–orbit coupling (methods run: r²SCAN+SOC) used 2.1 vCPU-minutes.", "A calculation may also rest on runs that weren't added for it."]}}